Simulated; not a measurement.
{"formula": "Au", "space_group": "Fm-3m", "property": "sound speeds, the Debye temperature, and rough estimates of the thermal conductivity", "method": {"name": "Christoffel's equation for sound, starting from the crystal as relaxed in vdW-DF-cx", "program": "VASP 6.6.1", "run_in": "vdW-DF-cx", "by_quantity": ["Debye temperature, longitudinal speed of sound, transverse speed of sound: vdW-DF-cx, from the elastic constants"], "in_general": "The elastic constants, from strained cells in the ground state's own method, give the speeds and the Debye temperature. Cahill's model gives the conductivity of a glass, and Slack's formula a rough one for the crystal, with no scattering calculated and the anharmonicity guessed from Poisson's ratio. In our test on 51 measured crystals, with r²SCAN's elastic constants, Slack's was typically off by a factor of 2.6, either way. The ground state's own program gives the stresses. Our own scripts fit the elastic constants to them, and apply the published formulas."}, "values": {"longitudinal_sound_speed_of_a_polycrystal_in_km/s": 3.25, "shear_sound_speed_of_a_polycrystal_in_km/s": 1.11, "Debye_mean_of_the_sound_speeds_in_km/s": 1.25, "highest_sound_speed_in_any_direction_in_km/s": 3.37, "lowest_sound_speed_in_any_direction_in_km/s": 0.82, "acoustic_impedance_of_a_polycrystal_in_MRayl": 61.9, "Debye_temperature_from_the_elastic_constants_in_K": 145, "least_lattice_thermal_conductivity_at_300_K_by_Cahill's_model_in_W/(m_K)": 0.44, "lattice_thermal_conductivity_at_300_K_by_Slack's_formula_in_W/(m_K)": null}, "structure": {"cell": {"a": 4.094}, "sites": [["Au", "4a", 0, 0, 0]], "relaxed_in": "vdW-DF-cx", "starting_structure": "a measured one from the Crystallography Open Database"}, "notes_on_the_results": {"notes": ["Sound, from the elastic constants by VASP's vdW-DF-cx: in a polycrystal 3.25 km/s lengthwise and 1.11 in shear, from a bulk modulus of 169 GPa, a shear modulus of 23.7 GPa and a density of 19.06 g/cm³. Its acoustic impedance is 61.9 MRayl.", "The three waves' speeds in km/s are 3.13, 1.36 and 1.36 along a. Over all directions they range from 0.82 to 3.37.", "Debye temperature: 145 K, from a mean speed of 1.25 km/s, which is over the single crystal's directions and weights the slowest waves most.", "Cahill's model gives 0.44 W/(m K) at 300 K for the conductivity that its lattice would have as a glass, which is roughly the least that it could have.", "In vdW-DF-cx it is a metal, whose electrons carry and scatter heat, so Slack's estimate is left out."]}, "run_times": {"this_calculation": ["The learned potential PET-OMat, finite-difference Hessian to precondition DFT's relaxation, 2 runs (1 atom): 1 s each on 4 vCPUs (AMD EPYC).", "VASP, vdW-DF-cx relaxation in a fixed cell for the elastic constants, 2 runs (1 atom, 28×28×28 k-mesh, 1 step): 81 s to 2.1 min each on 16 vCPUs.", "Together these used 55 vCPU-minutes."]}}